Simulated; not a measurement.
{"formula": "V2Mn3CoGa2", "space_group": "R3m", "property": "relaxed structure and formation energy", "method": {"name": "r²SCAN", "program": "dft", "known_error": "On magnetic metals in our tests, it missed measured formation enthalpies by 0.08 eV per atom and volumes by 2% on average. Its competing phases and elements may have used any of our builds. Put on one zero, their energies agreed within 0.13 meV per atom in nine of ten, but about one magnetic run in fifty ended in another state."}, "notes": ["A learned potential took the relaxation's first steps, and DFT finished it. No distortion of lower symmetry was looked for, except any that an order of spins or orbitals brings, so the crystal may be unstable against one.", "The hull is built from a list of measured and predicted phases of these elements, in the same method. Most of those were relaxed by a learned potential and then loosely by DFT, which in a few left the potential's cell as it was.", "In our tests the cohesive energies of 22 transition metals missed by 0.4 eV per atom on average, and a compound carries its elements' errors in proportion.", "The states at the Fermi level are averaged over about 0.1 eV.", "A label such as V1 counts that element's sites, in the structure's order.", "Our list of phases has no other structure of this formula, so none was compared.", "The relaxed crystal is itself among the listed phases, one from the Materials Project.", "r²SCAN puts the magnetic metals Cr, Fe and Co too low in energy beside many of their compounds, so one that has been made can seem unstable, most of all where that element is among its competing phases. In our tests, the formation energies of CoSb, Co₂P, Zr₂Co, HfCo₂, FeGe, FeSi and Cr₃Si lay about 0.1 to 0.2 eV per atom above measured ones, but those of Pt's alloys with Cr or Fe (CrPt₃, FePt, FePt₃ and Fe₃Pt) lay about as far below.", "r²SCAN can give a metal moments that are too large, or that the real one lacks, and can choose the wrong order.", "r²SCAN's large moments on Mn made several metals' volumes over 5% too large in our tests."], "structure": {"cell": {"a": 4.237, "c": 20.632}, "sites": [["V", "3a", 0, 0, 0], ["V", "3a", 0, 0, 0.5018], ["Mn", "3a", 0, 0, 0.1251], ["Mn", "3a", 0, 0, 0.3786], ["Mn", "3a", 0, 0, 0.6272], ["Co", "3a", 0, 0, 0.8753], ["Ga", "3a", 0, 0, 0.2497], ["Ga", "3a", 0, 0, 0.754]], "relaxed_in": "r²SCAN", "before_relaxation": {"source": "a calculated one from the Materials Project", "space_group": "R3m", "cell": {"a": 4.087, "c": 20.04}, "sites": [["V", "3a", 0, 0, 0], ["V", "3a", 0, 0, 0.498], ["Mn", "3a", 0, 0, 0.1237], ["Mn", "3a", 0, 0, 0.3739], ["Mn", "3a", 0, 0, 0.6247], ["Co", "3a", 0, 0, 0.8741], ["Ga", "3a", 0, 0, 0.2484], ["Ga", "3a", 0, 0, 0.7497]]}}, "values": {"formation_energy_eV_per_atom": -0.241, "energy_above_hull_meV_per_atom": 71, "cohesive_energy_eV_per_atom": 3.92, "band_gap_eV": 0.0, "states_at_fermi_level_per_eV_per_atom": 0.45, "unenhanced_sommerfeld_coefficient_mJ_per_K2_per_mol_of_atoms": 1.07, "density_g_per_cm3": 7.22, "volume_Å3_per_atom": 13.37, "magnetic_order": "ferrimagnetic", "kind_of_order_is_decided_in_this_method": true, "net_moment_μB_per_formula_unit": 7.7, "dimensions_of_bonding": 3, "is_polar": true, "nearest_neighbours_Å": {"Co–Ga": 2.5, "V–Mn": 2.54, "Mn–Ga": 2.57, "V–Co": 2.57}, "neighbours": {"V1": "1 Co at 2.57 Å, 7 Mn (4 at 2.58 and 3 at 2.62 Å) and 6 Ga (3 at 2.99 and 3 at 3.04 Å)", "V2": "5 Mn (1 at 2.54, 1 at 2.59 and 3 at 2.61 Å), 3 Co at 2.58 Å and 6 Ga (3 at 2.96 and 3 at 2.97 Å)", "Mn1": "4 Ga at 2.57 Å, 4 V (1 at 2.58 and 3 at 2.61 Å), 3 Mn at 2.95 Å and 3 Co at 2.99 Å", "Mn2": "4 V (1 at 2.54 and 3 at 2.62 Å), 4 Ga (3 at 2.60 and 1 at 2.66 Å) and 6 Mn (3 at 2.95 and 3 at 3.01 Å)", "Mn3": "4 V (3 at 2.58 and 1 at 2.59 Å), 4 Ga (3 at 2.61 and 1 at 2.62 Å), 3 Mn at 3.01 Å and 3 Co at 3.01 Å", "Co": "4 Ga (1 at 2.50 and 3 at 2.59 Å), 4 V (1 at 2.57 and 3 at 2.58 Å) and 6 Mn (3 at 2.99 and 3 at 3.01 Å)", "Ga1": "5 Mn (1 at 2.57, 3 at 2.61 and 1 at 2.66 Å), 3 Co at 2.59 Å and 6 V (3 at 2.97 and 3 at 2.99 Å)", "Ga2": "1 Co at 2.50 Å, 7 Mn (3 at 2.57, 3 at 2.60 and 1 at 2.62 Å) and 6 V (3 at 2.96 and 3 at 3.04 Å)"}, "lowest_mixture_of_other_formulas": [{"formula": "Mn2VGa", "space_group": "Fm-3m", "share_of_atoms": 0.75, "formation_energy_eV_per_atom": -0.311, "structure_is_from": "the Materials Project"}, {"formula": "Co2VGa", "space_group": "Fm-3m", "share_of_atoms": 0.25, "formation_energy_eV_per_atom": -0.318, "structure_is_from": "the Materials Project"}], "energy_above_that_mixture_meV_per_atom": 71}, "notes_on_the_results": {"notes": ["The formation energy is relative to bcc V, antiferromagnetic δ-Mn (lower in r²SCAN than its usual form), ferromagnetic fcc Co (lower in r²SCAN than its usual form) and α-Ga."]}, "run_times": {"relaxation_and_ground_state": ["r²SCAN single point, 2 runs (8 atoms, spin-polarised): 34 s (108 k-points) and 45 s (500 k-points, light settings) on 4 vCPUs.", "r²SCAN relaxation, 2 runs (spin-polarised): 23 s (8 atoms, 500 k-points, 8 steps) and 23 s (16 atoms, 196 k-points, 7 steps) on 16 vCPUs (AMD EPYC).", "r²SCAN relaxation (16 atoms, 196 k-points, spin-polarised, 7 steps): 2.0 min on 4 vCPUs (Intel Xeon Platinum 8175M).", "r²SCAN single point, 23 runs (spin-polarised): from 21 s (8 atoms, 500 k-points, light settings) to 81 s (16 atoms, 432 k-points) on 4 vCPUs, summing to 12 min.", "r²SCAN single point, 24 runs (16 atoms, spin-polarised, light settings): from 7 s (256 k-points) to 43 s (250 k-points) on 16 vCPUs, summing to 8.4 min.", "r²SCAN single point with band energies (8 atoms, 864 k-points, bands at 213 k-points, spin-polarised): 68 s on 4 vCPUs (Intel Xeon 6975P-C).", "Together these used 3.5 vCPU-hours."]}}